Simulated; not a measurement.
{"property": "core-level binding energies and their shifts (XPS)", "surface": "Si(100)-(2×1), with one NH₂ and one H on each dimer, and every NH₂ on the same side of the row", "species": "RuO4 (ruthenium tetroxide), after a reaction on the surface. It is split into ORu (bonded to the surface's Si) and 3 × O (bonded to the surface's Si). Within the adsorbate 3 Ru–O bonds opened. Within the slab 3 Si–Si bonds opened.", "structure_from": "r²SCAN+rVV10 in our DFT code relaxed it, after a search with a learned potential. That search was for the whole adsorbate and met this product on the way, so other products may lie lower, and the barrier to it wasn't calculated. In that functional it lies at -8.19 eV from the clean slab and the free adsorbate.", "series": ["Core levels of the products of the adsorption of RuO4 on Si(100), changing how the surface is ended"], "slab": "The slab was cut from the bulk crystal, with 7 atomic layers and an H-capped back. The lowest 2 layers and their H are held. The top's arrangement is the lowest in DFT of several that annealing with the learned potential PET-MAD-S proposed. Here its cell has 56 Si, 28 H, 4 N, Ru and 4 O in all, on 1.18 nm², which makes 0.85 of the added species per nm².", "definition": "A binding energy is the energy that takes one electron out of that atom's core shell, with the other electrons relaxed and the nuclei held, as in the main line of an X-ray photoelectron spectrum (XPS). It counts from the clean face's vacuum level, with the substrate's own lines held where they are on the clean face, as spectra are aligned in practice. A measured spectrum counts from the sample's Fermi level, and so lies several eV lower, so it's the distances between the lines here, the substrate's included, that compare with one. A shift is this line less the other, so that a positive one is a higher binding energy. Its initial-state part is the change in the depth of the shell's Kohn–Sham level without a hole, and its final-state part is the rest, which is negative where the hole is better screened. Satellites, multiplets and vibrations are left out.", "method": "Plane-wave PAW DFT in VASP 6.6.1, in r²SCAN, HSE06 and PBEsol, all on that one structure, with a cutoff of 450 eV, real-space projectors, Gaussian smearing of 0.05 eV, a shifted 2×2 mesh, and the Coulomb kernel cut off across the vacuum. The PAW files are Si_GW, H, N_GW, Ru and O. Each energy is the difference of two self-consistent total energies, with and without the hole (ΔSCF). The hole is spherical and has no spin, and the rest of the core is frozen. The runs have no spin. The electron leaves the slab. Our own classical correction turns the thin slab, with a hole in every cell, into a thick solid with one hole. It treats the hole as a charge in a layered dielectric (after Komsa and Pasquarello, Phys. Rev. Lett. 110, 095505, 2013), whose permittivity is the slab's own answer to a field in r²SCAN. With a hole the bands' fillings are held, with few or no empty bands, so VASP's warnings of too few bands and of their order are expected. The energy is minimised until a step gains under 3 meV, or for at most 16 steps (twice, if those still gain over 30), in PBEsol from the ground state's orbitals, and then in each other functional from the last one's. That aims at the state which grows out of the ground state, though where the hole pulls an empty level down, electrons can drift into it. HSE06 took one point of that mesh, plus r²SCAN's change from there to the whole mesh. Charges are Bader's, from critic2, and count the hole's own. They're only a rough guide to a shift, since a hole makes its atom's basin swell, and the border between two atoms of one element moves easily. So a species' gain of Bader electrons overstates what the hole draws from the slab, most of all where its atom is bonded to the surface. A bond here is a distance within about 0.4 Å of the sum of two covalent radii.", "scale": "The calculation gives only differences, so each functional is made to match one measured line of each element, which no shift depends on: Ru 3d5/2 at 280 eV from the Fermi level in ruthenium (as given by the X-Ray Data Booklet), with HSE06 made to match r²SCAN on RuCp2 gas instead; O 1s at 539.9 eV in H2O gas (as given by Ozaki et al., 2016); Si 2p3/2 at 107.1 eV in SiH4 gas (our estimate from the 107.3 eV that Ozaki et al., 2016 give for Si 2p, which we take for the doublet's centre). ", "known_errors": "Our lab check was on bare and ended faces of Si, Ge, diamond and SiC, small organic molecules on Si and Ge, and bare III–V faces. r²SCAN missed 31 measured shifts between two lines of one element in one sample by 0.12 eV on average, or 25% of their mean size (HSE06 by 0.12 eV and PBEsol by 0.14 eV), and by 0.6 at most, and had the right sign in 24 of the 25 of 0.2 eV or more. It missed 6 distances between lines of unlike elements by 0.17 eV on average, or 0.06% (HSE06 by 0.16 eV and PBEsol by 0.24 eV), and by 0.3 at most. In a change of those from one species or surface to another it missed by 0.23 eV, or 25% of the changes' mean size. That met our own marks. It had no case like this one, with such a species on this sort of substrate, so these values' errors may be larger. A transition metal's own line in a compound is less sure: r²SCAN missed 6 measured shifts of Ti, Cr, Fe and Co between gases by 0.45 eV on average, or 18% (HSE06 by 0.30 eV). The scale of Ru is set in a metallic crystal, and carries over to other materials less well. On such scales r²SCAN's binding energies of gases were off from measurements by -0.1 to +0.1 eV for Sn, -1.2 to -0.3 eV for Ti, -1.1 to -0.3 eV for Cr, +0.3 to +0.4 eV for Fe and +0.2 to +0.9 eV for Co (at most 0.3%), and no other element was tested. A distance between such a line and another element's has that error too, and shifts between like compounds should be surer. On the molecules by which we chose the PAW files, r²SCAN's shifts differed on average from those of all-electron PySCF, whose whole core relaxes, by 0.34 eV for Ru (5%; 3 molecules; 0.07 eV in the final-state part alone), 0.03 eV for O (2%; 8 molecules; 0.05 eV in the final-state part alone) and 0.18 eV for Si (7%; 6 molecules; 0.11 eV in the final-state part alone). In tests on a few insulators and semiconductors, a line moved by 0.03 eV on average and 0.16 at most with the holes twice as far apart, at the same coverage (21 holes, in PBEsol); by 0.03 eV on average and 0.10 at most with a thicker slab (9 holes, in PBEsol); by 0.01 eV on average and 0.08 at most with a finer k-mesh (15 holes, in PBEsol); by 0.03 eV on average and 0.13 at most with a cutoff of 600 eV and exact projectors (9 holes, in r²SCAN). No shift of a surface species from a free molecule was checked against measurements, and such a one also has the error of the face's vacuum level. The lines are for this coverage, and include the field of the species in the other cells. In three PBEsol tests outside metals, a quarter of the coverage moved a line by 0.14 to 0.37 eV, or 14 to 27% of the species' change to the vacuum level. A line also depends on its structure: bonds 0.02 Å shorter moved one molecule's Hf 4f by 0.22 eV.", "not_calculated": "The lines of 1 further sort of atom in or beside the species.", "substrate": {"about": "Its own lines are of a hole on one atom near the clean slab's middle, which is only 6 Å under its outermost atoms, moved by their initial-state shifts to the mean of that element's atoms there.", "binding_energy_eV": {"Si 2p3/2": {"r²SCAN": 103.25, "HSE06": 103.36, "PBEsol": 103.39}}, "standard_deviation_of_those_atoms'_levels_in_r²SCAN_eV": {"Si": 0.16}, "electronic_permittivity_in_the_slab's_middle_in_r²SCAN": 11.9, "change_of_the_vacuum_level_from_the_clean_face's_in_r²SCAN_eV": 0.03}, "lines": [{"line": "Ru 3d5/2", "atom": "Ru1", "which_is": "Ru in O2Ru, bonded to 2 O, and to 3 Si of the surface", "atoms_like_it_with_itself": 1, "bond_lengths_ang": {"O": [2.13, 2.19], "surface Si": [2.29, 2.35, 2.45]}, "height_over_the_clean_face's_outermost_heavy_atom_ang": -2.6, "doubt": "Its energy was slow to settle, probably as electrons drifted into a level that the hole pulls down. So every functional's value may include some or all of that transfer, and a measured line may be split, or lie higher. ", "binding_energy_eV": {"r²SCAN": 283.68, "HSE06": 283.7, "PBEsol": 283.46}, "shifts": [{"from": "free RuO4's Ru bonded to 4 O", "eV": {"r²SCAN": -11.97, "HSE06": -12.51, "PBEsol": -11.38}, "initial-state_part_in_r²SCAN_eV": -8.27, "final-state_part_in_r²SCAN_eV": -3.7}], "in_r²SCAN": {"bader_charge_without_and_with_the_hole_e": [-0.2, -0.34], "species'_gain_of_bader_electrons_with_the_hole": 1.03, "correction_for_the_hole's_images_already_included_eV": 2.27}}, {"line": "O 1s", "atom": "O2", "which_is": "O in O2Ru, bonded to Ru, and to 2 Si of the surface", "atoms_like_it_with_itself": 1, "bond_lengths_ang": {"Ru": [2.19], "surface Si": [1.68, 1.68]}, "height_over_the_clean_face's_outermost_heavy_atom_ang": -2.0, "binding_energy_eV": {"r²SCAN": 535.7, "HSE06": 535.66, "PBEsol": 535.75}, "shifts": [{"from": "free RuO4's O bonded to Ru", "eV": {"r²SCAN": -3.62, "HSE06": -3.72, "PBEsol": -3.67}, "initial-state_part_in_r²SCAN_eV": -2.2, "final-state_part_in_r²SCAN_eV": -1.42}], "in_r²SCAN": {"bader_charge_without_and_with_the_hole_e": [-1.59, -0.97], "species'_gain_of_bader_electrons_with_the_hole": 0.51, "correction_for_the_hole's_images_already_included_eV": 2.34}}, {"line": "O 1s", "atom": "O3", "which_is": "O, bonded to 2 Si of the surface", "atoms_like_it_with_itself": 1, "bond_lengths_ang": {"surface Si": [1.63, 1.71]}, "height_over_the_clean_face's_outermost_heavy_atom_ang": -1.0, "binding_energy_eV": {"r²SCAN": 534.98, "HSE06": 534.92, "PBEsol": 535.04}, "shifts": [{"from": "free RuO4's O bonded to Ru", "eV": {"r²SCAN": -4.33, "HSE06": -4.46, "PBEsol": -4.37}, "initial-state_part_in_r²SCAN_eV": -3.1, "final-state_part_in_r²SCAN_eV": -1.23}], "in_r²SCAN": {"bader_charge_without_and_with_the_hole_e": [-1.61, -0.96], "species'_gain_of_bader_electrons_with_the_hole": 0.32, "correction_for_the_hole's_images_already_included_eV": 2.44}}, {"line": "O 1s", "atom": "O4", "which_is": "O, bonded to 2 Si of the surface", "atoms_like_it_with_itself": 1, "bond_lengths_ang": {"surface Si": [1.65, 1.67]}, "height_over_the_clean_face's_outermost_heavy_atom_ang": -1.9, "binding_energy_eV": {"r²SCAN": 535.42, "HSE06": 535.35, "PBEsol": 535.43}, "shifts": [{"from": "free RuO4's O bonded to Ru", "eV": {"r²SCAN": -3.89, "HSE06": -4.03, "PBEsol": -3.99}, "initial-state_part_in_r²SCAN_eV": -2.67, "final-state_part_in_r²SCAN_eV": -1.22}], "in_r²SCAN": {"bader_charge_without_and_with_the_hole_e": [-1.64, -0.98], "species'_gain_of_bader_electrons_with_the_hole": 0.39, "correction_for_the_hole's_images_already_included_eV": 2.38}}, {"line": "O 1s", "atom": "O5", "which_is": "O in O2Ru, bonded to Ru, and to Si of the surface", "atoms_like_it_with_itself": 1, "bond_lengths_ang": {"Ru": [2.13], "surface Si": [1.63]}, "height_over_the_clean_face's_outermost_heavy_atom_ang": -0.8, "binding_energy_eV": {"r²SCAN": 533.63, "HSE06": 533.58, "PBEsol": 533.81}, "shifts": [{"from": "free RuO4's O bonded to Ru", "eV": {"r²SCAN": -5.68, "HSE06": -5.8, "PBEsol": -5.61}, "initial-state_part_in_r²SCAN_eV": -3.7, "final-state_part_in_r²SCAN_eV": -1.98}], "in_r²SCAN": {"bader_charge_without_and_with_the_hole_e": [-1.34, -0.85], "species'_gain_of_bader_electrons_with_the_hole": 0.58, "correction_for_the_hole's_images_already_included_eV": 2.41}}, {"line": "Si 2p3/2", "atom": "Si6", "which_is": "surface Si bonded to 2 Si, and to O and Ru of the species", "atoms_like_it_with_itself": 1, "bond_lengths_ang": {"Si": [2.34, 2.53], "species O": [1.71], "species Ru": [2.45]}, "height_over_the_clean_face's_outermost_heavy_atom_ang": -2.4, "binding_energy_eV": {"r²SCAN": 104.03, "HSE06": 104.16, "PBEsol": 104.09}, "shifts": [{"from": "the substrate's own line", "eV": {"r²SCAN": 0.78, "HSE06": 0.8, "PBEsol": 0.71}, "initial-state_part_in_r²SCAN_eV": 0.58, "final-state_part_in_r²SCAN_eV": 0.2}], "in_r²SCAN": {"bader_charge_without_and_with_the_hole_e": [1.01, 0.06], "correction_for_the_hole's_images_already_included_eV": 2.32}}, {"line": "Si 2p3/2", "atom": "Si7", "which_is": "surface Si bonded to N and Si, and to 2 O of the species", "atoms_like_it_with_itself": 1, "bond_lengths_ang": {"N": [1.71], "Si": [2.37], "species O": [1.63, 1.65]}, "height_over_the_clean_face's_outermost_heavy_atom_ang": -0.9, "binding_energy_eV": {"r²SCAN": 105.48, "HSE06": 105.5, "PBEsol": 105.37}, "shifts": [{"from": "the substrate's own line", "eV": {"r²SCAN": 2.23, "HSE06": 2.15, "PBEsol": 1.98}, "initial-state_part_in_r²SCAN_eV": 1.02, "final-state_part_in_r²SCAN_eV": 1.21}], "in_r²SCAN": {"bader_charge_without_and_with_the_hole_e": [2.32, 2.06], "correction_for_the_hole's_images_already_included_eV": 2.5}}, {"line": "Si 2p3/2", "atom": "Si8", "which_is": "surface Si bonded to H and Si, and to 2 O of the species", "atoms_like_it_with_itself": 1, "bond_lengths_ang": {"H": [1.49], "Si": [2.52], "species O": [1.63, 1.68]}, "height_over_the_clean_face's_outermost_heavy_atom_ang": -0.8, "binding_energy_eV": {"r²SCAN": 104.97, "HSE06": 105.03, "PBEsol": 104.9}, "shifts": [{"from": "the substrate's own line", "eV": {"r²SCAN": 1.72, "HSE06": 1.67, "PBEsol": 1.51}, "initial-state_part_in_r²SCAN_eV": 0.81, "final-state_part_in_r²SCAN_eV": 0.91}], "in_r²SCAN": {"bader_charge_without_and_with_the_hole_e": [2.26, 1.75], "correction_for_the_hole's_images_already_included_eV": 2.44}}, {"line": "Si 2p3/2", "atom": "Si9", "which_is": "surface Si bonded to 3 Si, and to Ru of the species", "atoms_like_it_with_itself": 1, "bond_lengths_ang": {"Si": [2.25, 2.3, 2.33], "species Ru": [2.35]}, "height_over_the_clean_face's_outermost_heavy_atom_ang": -3.2, "binding_energy_eV": {"r²SCAN": 102.79, "HSE06": 102.92, "PBEsol": 102.98}, "shifts": [{"from": "the substrate's own line", "eV": {"r²SCAN": -0.46, "HSE06": -0.44, "PBEsol": -0.4}, "initial-state_part_in_r²SCAN_eV": -0.38, "final-state_part_in_r²SCAN_eV": -0.08}], "in_r²SCAN": {"bader_charge_without_and_with_the_hole_e": [0.26, -1.17], "correction_for_the_hole's_images_already_included_eV": 2.29}}, {"line": "Si 2p3/2", "atom": "Si10", "which_is": "surface Si bonded to 3 Si, and to Ru of the species", "atoms_like_it_with_itself": 1, "bond_lengths_ang": {"Si": [2.25, 2.28, 2.39], "species Ru": [2.29]}, "height_over_the_clean_face's_outermost_heavy_atom_ang": -4.4, "binding_energy_eV": {"r²SCAN": 103.29, "HSE06": 103.42, "PBEsol": 103.41}, "shifts": [{"from": "the substrate's own line", "eV": {"r²SCAN": 0.04, "HSE06": 0.07, "PBEsol": 0.02}, "initial-state_part_in_r²SCAN_eV": 0.12, "final-state_part_in_r²SCAN_eV": -0.08}], "in_r²SCAN": {"bader_charge_without_and_with_the_hole_e": [0.07, -1.18], "correction_for_the_hole's_images_already_included_eV": 2.27}}], "agreement_of_the_functionals": {"shifts_whose_sign_they_agree_on": 9, "shifts_whose_sign_they_disagree_on": 0, "other_shifts_within_0.1_eV_of_zero_in_one_or_more": 1, "their_mean_span": "0.23 eV, or 7% of the shifts' mean size"}, "clean_face's_top_atoms'_binding_energies_in_r²SCAN_eV": ["Si bonded to N and 3 Si, 1.7 Å deep: 103.94", "Si bonded to H and 3 Si, 1.7 Å deep: 103.53", "Si bonded to 4 Si, 2.9 Å deep: 103.11"], "structure": {"about": "In Å, with z along the outward normal. The atoms with lines are numbered, and the rest of the species and the slab's nearest atoms follow.", "cell_ang": [[10.872, 0.0, 0.0], [0.0, 10.872, 0.0], [0.0, 0.0, 22.0]], "atoms": ["Ru1 0.00 0.00 0.00", "O2 -2.11 -0.11 0.58", "O3 2.41 -1.45 1.61", "O4 0.48 -2.68 0.69", "O5 -0.40 1.08 1.80", "Si6 2.38 -0.54 0.16", "Si7 1.76 -2.94 1.70", "Si8 -2.02 1.11 1.72", "Si9 -0.17 2.26 -0.60", "Si10 1.07 0.85 -1.83", "H -2.62 0.67 3.01", "Si -0.37 -3.63 -0.38", "Si -3.21 -0.87 -0.44", "N 1.17 -3.36 3.25", "Si 2.61 2.03 -3.04", "Si -1.77 3.37 -1.82", "Si 0.56 3.89 0.90", "Si 4.37 0.39 0.99", "H 1.76 -3.90 3.86", "Si 3.39 -4.50 0.99", "H 0.66 -2.66 3.78", "Si -0.32 -0.74 -2.95", "Si -3.71 2.86 1.06", "Si 3.55 -1.95 -1.59", "H 3.51 0.46 3.21", "H 0.95 3.45 2.27", "Si -1.72 -2.19 -1.65", "N 4.08 1.00 2.58", "H 4.00 -5.11 2.23", "Si -1.22 -5.37 0.92", "Si -5.00 -1.54 0.91", "Si 1.07 -4.81 -1.80", "N -4.41 3.28 2.61", "Si -4.35 0.63 -1.81"]}, "run_times": ["the ground state of a slab in VASP, in PBEsol and then r²SCAN, with its answer to a field (93 atoms): 381 s on 16 vCPUs (Intel Xeon).", "the ground state of a slab in VASP, in PBEsol and then r²SCAN and then HSE06 (93 atoms): 765 s on 16 vCPUs (AMD EPYC).", "a core hole of a slab in VASP, in PBEsol and then r²SCAN, 10 runs (93 atoms): 226 to 504 s each on 16 vCPUs (AMD EPYC, Intel Xeon).", "a core hole of a slab in VASP, in PBEsol and then r²SCAN and then HSE06, 10 runs (93 atoms): 349 to 583 s each on 16 vCPUs (AMD EPYC, Intel Xeon)."]}